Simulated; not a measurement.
{"step": "Ti(NH2)(HI)I3* → Ti(NH2)I3* + HI*", "face": "TiN(100)", "about": "Part of a network of reactions for the thermal atomic layer deposition of TiN on itself. The slab was cut from the crystal at rev-vdW-DF2's lattice (a = 4.230 Å), and is 6.4 Å thick, with its lowest 50% of atoms held and N and Ti outermost. In rev-vdW-DF2 it had the lowest surface energy of 6 endings with the film's own formula, of 6 low-index faces that aren't polar, each in its smallest cell. In rev-vdW-DF2's tests of this slab with Cl, CO and an adatom, a finer k-mesh than the energies' moved an energy of adsorption by up to 0.03 eV (1.4%), a wider cell (where the site was the same) by 0.010 eV (0.5%), and more held layers by 0.12 eV (6.2%), where the percentages are of those energies' mean size. Its low work function can bring the program's warning of density in the vacuum, but 7.5 Å more vacuum moved the energies of NH₃, NH₂ and Br by under 0.001 eV (0.1% of their binding). Vibrations are taken on a rigid slab, so by the reduced mass the stretch of a bond to one of its N, other than H's, can be a quarter or more too low.", "method": "Plane-wave PAW DFT in our DFT code. rev-vdW-DF2 made the structures and vibrations, from starts that learned potentials proposed, and r²SCAN+rVV10, optB88-vdW and RPBE are single points on those structures. optB88-vdW is close kin to rev-vdW-DF2, so their agreement shows little, and RPBE has no dispersion, so it binds large fragments too weakly. A star marks what is adsorbed. Each fragment is alone in its cell on a clean face, where a film that grows is crowded and rough. Energies are electronic, with no zero-point energy unless they say so. The slab is Ti48N48, with its lowest 48 atoms held, in a cell of 1.07 nm² by 25 Å, with a dipole correction. Its k-mesh is 2×2 shifted for structures and 3×3 for energies, which are extrapolated from a Gaussian smearing of 0.2 eV. Each energy had a search for lower electronic states. rev-vdW-DF2's also tested for a magnet, and the other methods have spin only where it found one. Wavenumbers are with the slab held still, so by the reduced mass the stretch of a bond to one of its atoms is too low, by up to about half where that atom is much the lighter. Reactants and products are each at their lowest found, and apart, from runs that aren't among those timed here. Atoms count as bonded within 1.22 times the sum of their covalent radii plus 0.1 Å, and hollows of different stacking aren't told apart.", "search": "The learned potential PET-MAD began 18 scans and 40 guesses with the bonds half made, and refined the lowest. DFT tried 1 of the lowest paths, and a lower one may exist. Moves between sites and conformers are taken to be faster than the step. One calculator jumped between all these structures, which is the likely cause of any warning on its trajectory's energy.", "known_errors": ["Against 15 barriers of small molecules on Ru, Rh, Ir and NiAl, derived from measurements (three are those of functionals that match molecular beams, one of them RPBE), the mean absolute error was 0.41 eV (46% of the mean size) in rev-vdW-DF2, 0.50 (55%) in r²SCAN+rVV10, 0.35 (39%) in optB88-vdW and 0.16 (18%) in RPBE. On average rev-vdW-DF2 put the 7 from the gas 0.56 eV (77%) too low, the 5 splittings on the surface 0.29 eV (31%) too low and the 3 recombinations 0.28 eV (22%) too high. In rev-vdW-DF2, 29 differences between them of over 0.2 eV (0.87 on average) were 58% off, and 86% had the right sign. So rev-vdW-DF2 missed our pass mark (0.2 eV and 25%, with differences under 50% off and 85% right in sign). RPBE met it. Trends between faces are barely tested. No measured case had a halogen, a precursor or a large ligand, or was on Mo or a silicide.", "In all 26 whole reactions that were checked against tabulated enthalpies (of metal halides, carbonyls and RuO₄), all four methods put the way from the gaseous precursor to the film too far uphill, by a mean 1.6 to 1.9 eV a molecule (47% to 57% of the mean size). Their spread doesn't show this error, and how it's shared among the steps is unknown.", "A random 162 steps were searched again on PET-MAD alone, about three times as hard and from another seed. In rev-vdW-DF2 its top was over 0.1 eV lower (about 14% of a typical barrier) in 24, and that much higher in 11. Only 10 of the lower ones were converged saddles that lead to the products, and those were at most 0.5 eV lower.", "As a test of the program alone, VASP made r²SCAN+rVV10 single points on the same structures for 1099 steps of smaller fragments without spin. Its barriers differed from our DFT code's by a mean 0.004 eV (0.6% of their mean size), and by at most 0.03."], "outcome": "On the lowest proposed path DFT couldn't converge this step's saddle, so the barrier is only an estimate, which may be too high or too low. The top is no stationary point: DFT relaxed it with its reacting coordinates held where PET-MAD's path was highest, and with springs on any other bond within the adsorbate that was about to part. ", "reaction_energy_eV": {"rev-vdW-DF2": -1.24, "r²SCAN+rVV10": -1.23, "optB88-vdW": -1.25, "RPBE": -1.2, "range": "0.05 eV, 4% of their mean size (0.02 eV without RPBE)", "signs": "agree"}, "in_rev-vdW-DF2": {"apart": {"Ti(NH2)(HI)I3*": "Ti to 1 N and 4 Ti; I to 1 Ti (×3); N to 1 Ti", "Ti(NH2)I3*": "Ti to 1 N and 4 Ti; I to 1 Ti (×3); N to 1 Ti", "HI*": "I to 1 Ti"}, "at_the_top": {"bonds_to_the_slab_Å": {"Ti1–N(s)": [2.12], "Ti1–Ti(s)": [3.0, 3.16, 3.2, 3.35], "I2–Ti(s)": [3.19], "I4–Ti(s)": [2.83], "I6–Ti(s)": [2.85], "N7–Ti(s)": [2.12]}, "own_bonds_Å": {"Ti1–I2": 3.09, "I2–H3": 1.66, "Ti1–I4": 2.76, "Ti1–I5": 2.86, "Ti1–I6": 2.81, "Ti1–N7": 2.03, "N7–H8": 1.03, "N7–H9": 1.03}, "bader_charge_e": -0.58, "bader_charges_e": {"Ti1": 1.58, "I2": 0.07, "H3": -0.07, "I4": -0.53, "I5": -0.59, "I6": -0.52, "N7": -1.24, "H8": 0.36, "H9": 0.36}, "work_function_eV": {"clean": 3.17, "with_it": 4.85}, "d_band_centre_of_the_bonded_atoms_when_clean_eV": 0.79, "moment_of_the_cell_μB": 0.38, "largest_move_of_a_slab_atom_Å": 0.2, "wavenumbers_cm-1": "23 31 34 37 49 55 66 75 82 101 110 113 147 155 212 224 236 375 412 502 516 641 709 1478 1974 3342 3413", "structure_Å": "Ti1 0.00 0.00 2.30; I2 -2.99 -0.25 3.04; H3 -3.47 -1.83 3.00; I4 0.25 -2.71 2.76; I5 0.40 0.10 5.12; I6 -0.85 2.63 2.77; N7 1.98 0.43 2.14; H8 2.55 -0.29 2.60; H9 2.21 1.32 2.60; Ti(s) 1.91 0.41 0.02; Ti(s) -2.34 -0.44 -0.07; Ti(s) 0.22 -2.14 -0.02; Ti(s) -0.63 2.11 -0.02; N(s) -0.21 -0.02 0.19"}}, "doubts": ["Some of these results are doubtful; see the notes after them."], "notes_on_the_results": {"doubts": ["Ti(NH2)(HI)I3* has a pose 1.05 eV lower in rev-vdW-DF2 that counts as broken, though its Ti–I distance is only 3.66 Å, so its energy depends on where a bond is taken to end."]}, "run_times": ["a search for a fragment's poses with the learned potential PET-MAD (105 atoms): 1,141 s on 16 vCPUs (Intel Xeon).", "a search for a step's saddles with the learned potential PET-MAD (105 atoms): 924 s on 16 vCPUs (AMD EPYC).", "rev-vdW-DF2 search for a saddle and its ends in our DFT code, with the learned potential PET-MAD choosing the steps (105 atoms): 14,018 s on 16 vCPUs (Intel Xeon).", "rev-vdW-DF2 relaxation of a slab in our DFT code (96 atoms): 72 s on 16 vCPUs (Intel Xeon).", "rev-vdW-DF2 single point on a slab in our DFT code, with a search for lower electronic states, 2 runs (96 atoms): 53 to 339 s each on 16 vCPUs (AMD EPYC, Intel Xeon).", "r²SCAN+rVV10 single point on a slab in our DFT code, with a search for lower electronic states (96 atoms): 141 s on 16 vCPUs (AMD EPYC).", "optB88-vdW single point on a slab in our DFT code, with a search for lower electronic states (96 atoms): 53 s on 16 vCPUs (AMD EPYC).", "RPBE single point on a slab in our DFT code, with a search for lower electronic states (96 atoms): 125 s on 16 vCPUs (Intel Xeon).", "rev-vdW-DF2 single point on a slab in our DFT code, with a search for lower electronic states (105 atoms): 226 s on 32 vCPUs (AMD EPYC).", "r²SCAN+rVV10 single point on a slab in our DFT code, with a search for lower electronic states (105 atoms): 243 s on 32 vCPUs (AMD EPYC).", "optB88-vdW single point on a slab in our DFT code, with a search for lower electronic states (105 atoms): 1,009 s on 32 vCPUs (Intel Xeon).", "RPBE single point on a slab in our DFT code, with a search for lower electronic states (105 atoms): 135 s on 32 vCPUs (AMD EPYC).", "rev-vdW-DF2 force constants of an adsorbate by finite differences in our DFT code, 2 runs (105 atoms): 617 to 748 s each on 16 vCPUs (AMD EPYC)."]}